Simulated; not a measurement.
{"formula": "B6O", "space_group": "R-3m", "property": "point defect", "of": {"defect": "B vacancy", "site": ["B", "18h", 0.1581, 0.8419, 0.1404]}, "method": {"name": "HSE06 supercell at one k-point, with the atoms held where r²SCAN left them after a search in PBEsol, and corrected for its size", "program": "VASP 6.6.1, with our DFT code for the band gap and the permittivities, and pydefect 0.10.1 for the correction", "known_error": "This sort of defect wasn't checked systematically, but donors' levels deeper than 0.1 eV were 0.3 eV from measured ones on average, and anion vacancies' 0.5 eV."}, "notes": ["The remaining notes are on the crystal's structure and ground state.", "The gap in r²SCAN is typically 20 to 30% too narrow, by our tests."], "caution": "Some of these results are doubtful; see the notes after them.", "values": {"host_band_gap_eV": 2.81, "stable_charges": [1, 0, -1], "transition_levels": [{"charges": "+1/0", "above_valence_band_eV": 0.28, "below_conduction_band_eV": 2.52}, {"charges": "0/-1", "above_valence_band_eV": 1.29, "below_conduction_band_eV": 1.51}]}, "structure": {"cell": {"a": 5.372, "c": 12.28}, "sites": [["B", "18h", 0.1105, 0.8895, 0.3875], ["B", "18h", 0.1581, 0.8419, 0.1404], ["O", "6c", 0, 0, 0.1218]], "relaxed_in": "r²SCAN", "starting_structure": "a measured one from the Crystallography Open Database"}, "ground_state": {"method": "r²SCAN", "program": "our DFT code", "energy_above_hull_meV_per_atom": 0, "magnetic_order": "none"}, "notes_on_the_results": {"notes": ["Charges from +3 to −3 were calculated, in a supercell of 112 atoms whose images lie 10.3 Å apart. There, at one mean-value k-point, away from Γ, VASP relaxed 17 defect structures with PBEsol, and then, with r²SCAN, the best at each charge that the defect held. A relaxation stops, often at its first step in the second functional, once it is predicted to gain under 4 meV more in the first or 8 meV in the second, and that gain is counted. One that runs out of steps may have up to 50 meV left. The size correction (after Kumagai and Oba) uses a static permittivity of 6.2 to 6.3 by axis. Of two sites it is on the one that is lowest at a charge of +1, by 0.07 eV in PBEsol. Its other charges were started only there, and on another site its levels may differ.", "VASP then ran HSE06 on four of the defect's structures and on the perfect cell, with the atoms held. Those are the states that were stable in r²SCAN or might become so, and the hybrid hasn't tested any other charge. The valence-band top is the perfect cell's highest level, moved by r²SCAN's step from its k-point to the true top, and the gap of 2.8 eV is HSE06's by our DFT code.", "As the Fermi level rises through the gap, the defect's charge goes from +1 to 0, then −1. (+1/0) lies 0.28 eV above the valence-band top and 2.52 eV below the conduction-band bottom. (0/−1) lies 1.29 eV above the valence-band top and 1.51 eV below the conduction-band bottom.", "Counting from the valence-band top, the study from r²SCAN's energies, in the same gap, has (+1/0) at 0.45 eV; (0/−1) at 1.47 eV.", "At a charge of +1, its nearest O (at first 1.49 Å away) moves about 0.05 Å outwards, and its 5 nearest B (at first 1.75 to 1.81 Å away) move about 0.1 Å outwards. At a charge of 0, with one unpaired electron and 68% of the atoms' spin on four B, its nearest O (at first 1.49 Å away) moves about 0.1 Å outwards, and its 5 nearest B (at first 1.75 to 1.81 Å away) move about 0.05 Å outwards. At a charge of −1, its nearest O (at first 1.49 Å away) moves about 0.1 Å outwards, and its 5 nearest B (at first 1.75 to 1.81 Å away) move by up to 0.1 Å outwards and 0.1 Å inwards.", "HSE06 often makes so wide a gap too narrow, by a few tenths of an eV or, in the widest, by over 2 eV, so levels may lie further from one edge or both than is given, and one just inside the true gap may be missed."]}, "run_times": {"this_property": ["Our DFT code, r²SCAN single point (14 atoms, 108 k-points): 3 s on 4 vCPUs (AMD EPYC 9R45).", "Our DFT code, HSE06 single point with band energies (14 atoms, 108 k-points, bands at 2 k-points): 18 s on 16 vCPUs (AMD EPYC).", "Our DFT code, r²SCAN single point with band energies (14 atoms, 6×6×6 k-mesh, bands at 4 k-points): 3 s on 4 vCPUs (AMD EPYC 9R45).", "Our DFT code, r²SCAN DFPT Γ-point phonons, permittivity and Born charges with their ground state (14 atoms, 175 k-points, further k-points of its own for the field's response): 12 s on 16 vCPUs (AMD EPYC).", "pydefect, finite-size charge corrections, 22 runs: 1 to 3 s each on 4 vCPUs, summing to 55 s.", "Its runs, timed or not, include those on the perfect crystal, and the semilocal search for the defect's structures."]}}